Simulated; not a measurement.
{"formula": "CoZnSn", "space_group": "P2_1/m", "property": "magnetic ground state among collinear orders", "method": {"name": "r²SCAN", "program": "dft", "known_error": "On metals of V to Ni other than oxides and halides in our tests, it told rightly whether a magnet has a net moment or is an antiferromagnet in 82 of 96, made strong magnets' net moments 14% too large on average, and gave moments to 13 of 22 that have no magnetic order. Its competing phases and elements may have used any of our builds. Put on one zero, their energies agreed within 0.13 meV per atom in nine of ten, but about one magnetic run in fifty ended in another state."}, "notes": ["The moments are spins alone, and a site's is that within a sphere whose radius is about 0.4 of its atom's shortest bond.", "The values with spin–orbit coupling rest on a further run, with no atom moved and the spins started along c. All the others leave it out.", "Moments that are too large can reverse the polarisation's sign, as they do in iron.", "r²SCAN puts the magnetic metals Cr, Fe and Co too low in energy beside many of their compounds, so one that has been made can seem unstable, most of all where that element is among its competing phases. r²SCAN puts grey tin, the reference for Sn, about 0.1 eV per atom too far below white tin, the metal (against the real difference in Mehl et al., arXiv:2010.07168). So a metal's formation energy can be about 0.1 eV too high for each Sn atom, as our fit to measured intermetallics also finds, with a wide scatter. That changes its energy above the hull only where elemental Sn is a competing phase.", "In our tests r²SCAN made most magnetic metals' net moments too large, a few by over half. A weak moment can be several times too large, and even a large one may not be real."], "caution": "Some of these results are doubtful; see the notes after them.", "values": {"magnetic_order": "ferromagnetic", "kind_of_order_is_decided_in_this_method": false, "net_moment_μB_per_formula_unit": 1.26, "magnetisation_T": 0.29, "site_moments_μB": {"Co": 1.35}, "spin_polarisation_at_fermi_level_percent": -18, "with_spin_orbit": {"sizes_of_spin_moments_μB": {"Co": 1.35}, "net_spin_moment_μB_per_formula_unit": 1.26}, "without_it_on_the_same_k_points": {"sizes_of_spin_moments_μB": {"Co": 1.35}, "net_spin_moment_μB_per_formula_unit": 1.26}, "list_of_orders": [{"order": "spins opposed in none of the Co–Co pairs at 2.57 Å, none at 4.35 Å and all at 4.46 Å", "energy_meV_per_magnetic_atom": -7.0}, {"order": "parallel spins", "energy_meV_per_magnetic_atom": 0}, {"order": "spins opposed in none of the Co–Co pairs at 2.57 Å, all at 4.35 Å and all at 4.46 Å", "energy_meV_per_magnetic_atom": 1.8}, {"order": "spins opposed in none of the Co–Co pairs at 2.57 Å, all at 4.35 Å and none at 4.46 Å", "energy_meV_per_magnetic_atom": 15.1}, {"order": "spins opposed in all of the Co–Co pairs at 2.57 Å, all at 4.35 Å and all at 4.46 Å", "energy_meV_per_magnetic_atom": 64}]}, "structure": {"cell": {"a": 5.114, "b": 3.957, "c": 5.122, "beta": 105.48}, "sites": [["Co", "2e", 0.1062, 0.25, 0.4048], ["Zn", "2e", 0.0952, 0.25, 0.8984], ["Sn", "2e", 0.5853, 0.25, 0.3064]], "relaxed_in": "r²SCAN", "starting_structure": "a calculated one from the Alexandria database"}, "ground_state": {"method": "r²SCAN", "program": "dft", "energy_above_hull_meV_per_atom": 93}, "notes_on_the_results": {"notes": ["By their coarse meshes of k-points, the list's energies can be several meV off.", "The polarisation is averaged over about 0.1 eV, and is negative since it favours the minority spin.", "The magnetic order is undecided, since the lowest states are too close to rank with confidence. One of them has opposed spins and no net moment, and the values are for another.", "This is the lowest state found from 14 collinear starts. The list's distances and energies, per Co, are from rougher runs with fewer k-points, on the structure relaxed from parallel spins. With the two compared states relaxed and with the full k-points, the best other state lies 0.5 meV per Co higher. The list leaves out further states, from +37 up."]}}